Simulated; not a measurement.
{"formula": "Fe4Co3", "space_group": "R-3m", "property": "magnetic ground state among collinear orders", "method": {"name": "r²SCAN", "program": "dft", "known_error": "On metals of V to Ni other than oxides and halides in our tests, it told rightly whether a magnet has a net moment or is an antiferromagnet in 82 of 96, made strong magnets' net moments 14% too large on average, and gave moments to 13 of 22 that have no magnetic order. Its competing phases and elements may have used one too. Put on one zero, their energies agreed within 0.13 meV per atom in nine of ten, but about one magnetic run in fifty ended in another state."}, "notes": ["The moments are spins alone, and a site's is that within a sphere whose radius is about 0.4 of its atom's shortest bond.", "A label such as Fe1 counts that element's sites, in the structure's order.", "Moments that are too large can reverse the polarisation's sign, as they do in iron.", "r²SCAN puts the magnetic metals Cr, Fe and Co too low in energy beside many of their compounds, so one that has been made can seem unstable, most of all where that element is among its competing phases.", "In our tests r²SCAN made most magnetic metals' net moments too large, a few by over half. A weak moment can be several times too large, and even a large one may not be real."], "caution": "Some of these results are doubtful; see the notes after them.", "structure": {"cell": {"a": 4.012, "c": 17.155}, "sites": [["Fe", "6c", 0, 0, 0.143], ["Fe", "6c", 0, 0, 0.4275], ["Co", "3a", 0, 0, 0], ["Co", "6c", 0, 0, 0.286]], "relaxed_in": "r²SCAN", "starting_structure": "a calculated one from the Alexandria database"}, "values": {"magnetic_order": "ferromagnetic", "kind_of_order_is_decided_in_this_method": true, "net_moment_μB_per_formula_unit": 16.6, "magnetisation_T": 2.43, "site_moments_μB": {"Fe1": 2.81, "Fe2": 2.87, "Co1": 2.09, "Co2": 2.02}, "spin_polarisation_at_fermi_level_percent": -42, "list_of_orders": [{"order": "parallel spins", "energy_meV_per_magnetic_atom": 0}, {"order": "spins opposed in all of the Co2–Fe2 pairs at 2.43 Å, none at 2.45 Å, none of the Fe1–Fe1 pairs at 2.45 Å, half of the Co1–Co2 pairs at 2.45 Å and half of the Co1–Fe1 pairs at 2.46 Å", "energy_meV_per_magnetic_atom": 175}, {"order": "spins opposed in none of the Co2–Fe2 pairs at 2.43 Å, none at 2.45 Å, none of the Fe1–Fe1 pairs at 2.45 Å, all of the Co1–Co2 pairs at 2.45 Å and all of the Co1–Fe1 pairs at 2.46 Å", "energy_meV_per_magnetic_atom": 190}, {"order": "Co opposed to Fe (spins opposed in all of the Co2–Fe2 pairs at 2.43 Å, all at 2.45 Å, none of the Fe1–Fe1 pairs at 2.45 Å, none of the Co1–Co2 pairs at 2.45 Å and all of the Co1–Fe1 pairs at 2.46 Å) (1.1 to 1.8 μB on Co)", "energy_meV_per_magnetic_atom": 396}]}, "ground_state": {"method": "r²SCAN", "program": "dft", "energy_above_hull_meV_per_atom": 89}, "notes_on_the_results": {"notes": ["By their coarse meshes of k-points, the list's energies can be several meV off.", "The polarisation is averaged over about 0.1 eV, and is negative since it favours the minority spin.", "Another structure of this formula, one from Alexandria in space group I4/mmm, lies 83 meV per atom below the crystal.", "This is the lowest state found from 38 collinear starts. The list's distances and energies, per Fe or Co atom, are from rougher runs with fewer k-points, on the structure relaxed from parallel spins. With the two compared states relaxed and with the full k-points, the best other state lies 155 meV per Fe or Co atom higher. The list leaves out further states, from +202 up."]}}